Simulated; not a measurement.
{"formula": "BP", "space_group": "F-43m", "property": "the elastic constants, and the bulk, shear and Young's moduli, in a hybrid", "method": {"name": "small strains in a hybrid, starting from the crystal as relaxed in B3LYP", "program": "dft", "run_in": "B3LYP", "as_run": ["The DFT code strained the relaxed crystal in B3LYP. Its stresses are corrected for a coarse k-mesh by runs of r²SCAN."], "in_general": "The crystal is strained slightly along each independent direction, in the hybrid that relaxed it and its own magnetic order. Each cell's atoms are relaxed on a coarse k-mesh, and r²SCAN's change of stress on a fine one corrects for that, except in a magnetic or correlated insulator, or where a strain nearly closes r²SCAN's gap. The moduli are Hill's means at 0 K. The DFT code relaxes the crystal and each strained cell's atoms, and gives the stresses. Our own scripts combine them and fit the constants."}, "notes": ["The DFT code strained the relaxed crystal in B3LYP. Its stresses are corrected for a coarse k-mesh by runs of r²SCAN."], "values": {"bulk_modulus_in_GPa": 162, "shear_modulus_in_GPa": 173, "Young's_modulus_in_GPa": 382}, "structure": {"cell": {"a": 4.562}, "sites": [["B", "4a", 0, 0, 0], ["P", "4c", 0.25, 0.25, 0.25]], "relaxed_in": "B3LYP", "starting_structure": "a measured one from the Crystallography Open Database"}, "notes_on_the_results": {"notes": ["Elastic constants in GPa (atoms relaxed under strains of about 1%): C₁₁ = 356, C₁₂ = 64.9, C₄₄ = 194.", "A polycrystal, by Hill's mean: bulk modulus 162 GPa, shear modulus 173 GPa, Young's modulus 382 GPa, Poisson's ratio 0.11.", "Held at the hybrid's lattice and not its own, and with its atoms relaxed, r²SCAN gives a bulk modulus of 159 GPa and a shear modulus of 169 GPa."]}, "run_times": {"this_calculation": ["r²SCAN relaxation in a fixed cell for the elastic constants, 3 runs (2 atoms, 9×9×9 k-mesh): from 2 s (1 step) to 9 s (3 steps) on 4 vCPUs (AMD EPYC), summing to 19 s.", "B3LYP relaxation in a fixed cell for the elastic constants, 2 runs (2 atoms, 6×6×6 k-mesh, 3 steps): 7 to 8 s each on 16 vCPUs.", "r²SCAN single point for the elastic constants, 4 runs (2 atoms): from 2 s (6×6×6 k-mesh) to 2 s (9×9×9 k-mesh) on 4 vCPUs, summing to 8 s.", "Together these used 5.8 vCPU-minutes."]}}